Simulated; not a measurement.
{"formula": "MnAl2Te4", "space_group": "P-42m", "property": "altermagnetism and spin splitting", "method": {"name": "r²SCAN+rVV10", "program": "dft", "known_error": "Its classing of a given order agreed with a second analysis for all 137 antiferromagnets in our tests, so it is as sure as the calculated order and structure."}, "notes": ["In the calculated order, spins are opposed in all of the Mn–Mn pairs at 5.93 Å and in none at 6.23 Å. The real crystal's pattern can be another.", "The values leave out spin–orbit coupling.", "The remaining notes are on the crystal's structure and ground state.", "Without a U, the gap in r²SCAN+rVV10 of a compound with moments on an open d shell can be several times too narrow.", "r²SCAN+rVV10 can choose the wrong magnetic order, or give one to a crystal that really has none."], "caution": "The crystal's structure or ground state is in some doubt; see the notes after the results.", "structure": {"cell": {"a": 5.929, "c": 6.23}, "sites": [["Mn", "1a", 0, 0, 0], ["Al", "2f", 0.5, 0, 0.5], ["Te", "4n", 0.2685, 0.2685, 0.2437]], "relaxed_in": "r²SCAN+rVV10", "starting_structure": "a calculated one from the Alexandria database"}, "values": {"is_altermagnet": false, "largest_spin_moment_within_a_sphere_μB": 4.35}, "ground_state": {"method": "r²SCAN+rVV10", "program": "dft", "energy_above_hull_meV_per_atom": 10, "magnetic_order": "antiferromagnetic"}, "notes_on_the_results": {"notes": ["It isn't an altermagnet, since a translation takes one spin's atoms to the other's, which makes the two spins' bands the same at every k-point. None of the orders that were searched is one.", "The remaining notes are on the crystal's structure and ground state.", "The crystal lies 10 meV per atom above another structure of this formula, one built by analogy with a form of MnIn₂Te₄, in space group I-4."]}}